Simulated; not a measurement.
{"formula": "KMgP", "space_group": "P4/nmm", "property": "band gap under pressure", "method": {"name": "r²SCAN, from cells of slightly less and more volume with the shape and atoms relaxed, at 0 K", "program": "dft", "known_error": "In our tests of r²SCAN on nine mostly stiff crystals without moments, the gap's dE/d ln V was on average 1.0 eV from the measured one and its dE/dP 7 meV per GPa, though a soft crystal's error per GPa can be many times that."}, "notes": ["The remaining notes are on the crystal's structure and ground state.", "The gap in r²SCAN is typically 20 to 30% too narrow, by our tests."], "structure": {"origin_choice": 2, "cell": {"a": 4.448, "c": 7.562}, "sites": [["K", "2c", 0.25, 0.25, 0.3602], ["Mg", "2a", 0.75, 0.25, 0], ["P", "2c", 0.25, 0.25, 0.8151]], "relaxed_in": "r²SCAN", "starting_structure": "a calculated one from the Materials Project"}, "values": {"gap_slope_with_pressure_meV_per_GPa": 162, "gap_slope_with_log_volume_eV": -5.3, "least_direct_gap_slope_with_log_volume_eV": -5.61, "hydrostatic_bulk_modulus_GPa": 32.8}, "ground_state": {"method": "r²SCAN", "program": "dft", "energy_above_hull_meV_per_atom": 0, "band_gap_eV": 2.3, "magnetic_order": "none"}, "notes_on_the_results": {"notes": ["With 2% less and more volume (steps of 0.02 in ln V), and the shape and atoms relaxed, the pressure changes by +0.70 and −0.61 GPa, which is a bulk modulus of 32.8 GPa. Each 1% of volume changes a by 0.26% and c by 0.48%.", "The r²SCAN gap changes by +107 meV when squeezed and by −105 meV when stretched, so dE/d ln V is −5.30 eV and dE/dP is 161.5 meV per GPa.", "The least direct gap changes by +114 meV when squeezed and by −111 meV when stretched, so its dE/d ln V is −5.61 eV and its dE/dP is 170.9 meV per GPa."]}, "run_times": {"this_property": ["r²SCAN relaxation in a fixed cell, 5 runs (6 atoms, 294 k-points): from 10 s (1 step) to 19 s (4 steps) on 4 vCPUs (AMD EPYC), summing to 72 s.", "r²SCAN single point with band energies, 3 runs (6 atoms, 75 k-points, bands at 25 k-points): 6 to 7 s each on 4 vCPUs (AMD EPYC), summing to 19 s.", "Together these used 6.1 vCPU-minutes."]}}